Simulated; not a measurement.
{"material": "amorphous SiO₂/largely crystalline HfO₂ with an oxide layer of 75% Ti and 25% Mo", "family": "dipole layers between amorphous silica and largely crystalline hafnia", "design": {"dopant": "Ti", "codopant": "Mo", "share": 25}, "added_cations_1e14_per_cm2": {"Mo": 1.81, "Ti": 5.44}, "method": "Learned potentials made this structure. NEP89 quenched the two films, and PET-MAD relaxed them, and then, with every mass set to 25 u, melted the middle of the stack at 5000 K, held it at 3200 K for 4.5 ps, cooled it to 1400 K in 9 ps and then to 100 K, and relaxed it. r²SCAN at 500 eV (PAW, Γ point, dipole correction) then relaxed it for up to 12 steps, towards 0.12 eV/Å. Atoms tagged 0 stayed where the potentials put them, and those tagged 2 moved as one body. The undoped stacks' and crystalline oxides' values were calculated beforehand in the DFT code, with the same PAW files. A threshold shift is the vacuum step of a blank, which is the same stack with a layer of HfO₂, less this stack's.", "check_against_measurements": "This method missed its check: for six elements, differences between mean shifts were 0.32 V off, where 0.25 was allowed and predicting no change gives 0.44. That supports a large change's direction, and not its size. The other quantities are unchecked. No measured shift was compared for Mo. Measured with Ti alone, in other stacks: about +0.25 V for 1 nm of its oxide (Maeng et al., Applied Physics Letters 96, 082905, 2010).", "limits": "There is no silicon channel, gate metal or fixed charge, and the layer was put at the interface by hand. The potentials have no explicit long-range electrostatics. PET-MAD's energies favour large dipoles more than r²SCAN's do, so it probably exaggerates differences between layers. The slab's free faces can set its gap. The melt's height is fixed by an assumed volume for each oxide, which the added thickness mostly repeats.", "note": "This is one small glass. Its step scatters from glass to glass by 0.6 to 1.2 V, depending on the layer, so only the mean of many is a prediction. A state's shares are as the DFT code divides it among the atoms, and another division would give other shares.", "zero_of_the_shifts": "The blank only adds HfO₂ to HfO₂, which should shift nothing, yet its vacuum step lies 0.26 ± 0.05 V from that of the stack with no layer, for an unknown cause. So the zero of these shifts is unsure by about that much, and those from the blank were mostly more negative than the measured ones. This layer's mean shift is negative from the blank and positive from the stack with no layer, so the calculation doesn't show which way it moves a threshold.", "threshold_shift_of_all_cells_V": {"mean": -0.128, "standard_error": 0.061, "cells": 125, "mean_from_the_stack_with_no_layer": 0.131}, "r2SCAN": {"vacuum_step_hafnia_less_silica_eV": -1.353, "slab_gap_eV": 2.548, "highest_filled_state_shares": {"O": 0.94, "Si": 0.0, "Hf": 0.06, "Ti": 0.0, "Mo": 0.0}, "lowest_empty_state_shares": {"O": 0.38, "Si": 0.01, "Hf": 0.0, "Ti": 0.05, "Mo": 0.55}, "threshold_shift_V": -0.273, "largest_force_left_eV_per_angstrom": 0.11, "dopants": {"Mo": {"effective_coordination_number": 3.85, "oxygen_bond_angstrom": 1.768, "share_of_its_oxygens_on_Si": 0.25, "share_of_its_oxygens_on_Hf": 0.38}, "Ti": {"effective_coordination_number": 4.94, "oxygen_bond_angstrom": 1.917, "share_of_its_oxygens_on_Si": 0.2, "share_of_its_oxygens_on_Hf": 0.68}}, "Si_O_Si_bridges": 43, "oxygens_on_one_Si": 10, "O_O_bonds": 0}, "structure_from_the_learned_potentials": {"cell_angstrom": [10.5, 10.5, 30.0], "elements": "O Si O O O O O O O O O O O Si Si Si O O Si Si O O O O Si Si O Si Si O Si O Si O O O O Si O Si Si O O O Si O O O O O Si O O O O O O O Si O Si O Si O O Si Si Si Si O O O O Hf O O O Hf O O O Hf O O Hf O O Hf Hf O O Hf O O O O Hf O O O O Hf Hf O Hf O Hf Hf O Hf O O O Hf O O Hf O O Hf O O O Hf Hf O Hf O O O O Hf Hf O O Hf O O O O O Hf O O O O Ti O Ti O Mo Ti O O O O Ti O O Mo Ti O O O O O O Ti O O", "tags": "10011000111011110011001000001110011011000111110101101001111000011100110012112122211122112221111112212122222121121222112122112111221221122111222111111111111111111111111111", "positions_angstrom": [[7.574, 8.951, 12.318], [8.002, 7.991, 6.366], [7.133, 3.147, 7.737], [8.113, 6.411, 9.732], [1.434, 9.021, 11.114], [8.863, 3.274, 5.829], [6.727, 7.056, 5.979], [1.797, 2.548, 8.816], [10.095, 7.72, 12.432], [1.539, 6.434, 11.163], [7.806, 6.509, 13.54], [3.029, 1.208, 6.902], [9.905, 10.33, 12.128], [6.073, 9.637, 12.408], [9.755, 2.922, 12.321], [0.966, 6.784, 16.074], [7.755, 9.486, 5.704], [6.931, 1.698, 5.48], [5.113, 4.81, 11.826], [0.842, 10.486, 11.32], [6.109, 5.636, 8.112], [7.339, 0.576, 7.84], [10.418, 2.8, 10.847], [2.779, 5.827, 8.718], [5.842, 5.8, 6.525], [6.678, 1.872, 8.607], [9.803, 2.257, 8.285], [6.895, 0.259, 6.282], [4.67, 8.773, 9.73], [0.317, 6.604, 14.554], [1.272, 7.743, 12.088], [10.271, 7.116, 8.497], [10.006, 3.238, 6.966], [2.497, 2.374, 14.478], [5.213, 5.645, 13.195], [5.298, 10.439, 6.284], [6.115, 5.444, 10.742], [6.738, 2.129, 11.78], [10.113, 4.796, 7.412], [2.876, 5.554, 7.118], [8.895, 7.682, 9.156], [7.004, 1.935, 10.177], [8.175, 2.634, 12.367], [5.168, 9.6, 11.044], [9.104, 8.942, 11.847], [0.049, 2.188, 13.528], [8.03, 8.326, 7.951], [3.665, 5.026, 11.104], [1.516, 6.285, 6.533], [7.358, 6.796, 16.117], [1.465, 1.341, 13.756], [4.183, 9.732, 8.45], [6.392, 0.736, 12.532], [0.881, 2.665, 6.317], [4.234, 6.1, 6.394], [9.135, 8.806, 10.246], [1.817, 0.931, 12.194], [3.588, 7.685, 10.244], [2.902, 6.211, 10.283], [3.01, 3.944, 6.924], [10.464, 6.344, 7.073], [6.355, 4.455, 5.71], [4.367, 0.51, 7.487], [9.864, 4.57, 12.586], [0.572, 0.526, 9.833], [6.518, 6.332, 9.492], [2.219, 2.569, 7.236], [7.271, 3.165, 6.124], [0.388, 2.077, 9.469], [5.933, 7.836, 9.37], [9.401, 7.14, 6.067], [5.075, 1.674, 8.39], [4.192, 0.366, 14.06], [9.16, 10.074, 24.092], [5.629, 9.816, 18.879], [0.39, 7.095, 20.719], [5.66, 8.61, 22.699], [9.229, 5.909, 20.381], [2.16, 0.833, 22.512], [2.161, 3.358, 22.7], [7.411, 0.867, 24.468], [3.345, 9.159, 14.556], [8.518, 9.947, 15.697], [7.235, 4.687, 20.272], [7.409, 7.492, 22.988], [3.909, 6.118, 24.46], [10.253, 6.341, 16.995], [5.524, 5.751, 20.357], [2.161, 10.075, 24.093], [3.912, 8.926, 24.52], [9.158, 0.828, 22.509], [5.637, 0.809, 20.358], [7.43, 1.956, 20.805], [9.351, 4.451, 18.791], [0.443, 1.962, 20.941], [7.417, 9.928, 20.715], [7.651, 3.11, 19.011], [3.911, 0.868, 24.463], [2.161, 8.608, 22.701], [2.246, 5.786, 16.175], [5.661, 6.084, 22.507], [2.12, 5.892, 20.342], [3.91, 2.243, 22.993], [9.16, 3.353, 22.704], [5.66, 4.827, 24.089], [7.407, 3.678, 24.518], [3.909, 7.494, 22.99], [0.469, 3.236, 19.362], [7.409, 8.926, 24.515], [2.073, 0.51, 20.411], [3.871, 9.997, 20.731], [0.412, 3.675, 24.518], [7.738, 1.705, 17.068], [5.661, 10.076, 24.092], [9.162, 8.605, 22.7], [0.408, 6.116, 24.468], [9.208, 0.456, 20.482], [3.838, 7.253, 20.876], [9.164, 6.077, 22.508], [3.977, 8.604, 19.305], [2.155, 6.082, 22.51], [3.911, 3.677, 24.518], [4.635, 4.85, 18.251], [5.857, 6.8, 14.657], [0.41, 7.488, 22.994], [3.375, 10.475, 16.361], [7.227, 8.488, 19.324], [1.502, 10.437, 14.596], [0.411, 8.924, 24.52], [7.41, 6.119, 24.46], [5.046, 5.28, 15.834], [2.16, 4.826, 24.092], [7.409, 2.24, 22.994], [3.869, 4.642, 20.593], [3.909, 2.014, 20.73], [0.411, 2.24, 22.992], [5.66, 3.36, 22.698], [2.894, 6.968, 18.538], [5.38, 8.663, 13.583], [0.374, 9.969, 20.476], [5.663, 0.834, 22.511], [9.16, 4.825, 24.092], [0.408, 0.865, 24.464], [0.421, 4.639, 20.775], [8.676, 9.793, 18.497], [2.311, 9.687, 18.639], [5.464, 3.713, 16.739], [2.092, 1.941, 18.951], [1.723, 10.045, 16.918], [5.573, 3.247, 12.004], [8.906, 0.396, 17.037], [3.766, 6.183, 17.044], [2.075, 4.407, 18.86], [0.233, 0.693, 16.949], [9.351, 1.87, 18.993], [5.5, 2.623, 15.269], [3.959, 1.652, 15.336], [8.447, 6.922, 18.686], [7.187, 4.325, 17.375], [9.348, 5.75, 13.859], [3.643, 3.205, 19.07], [7.435, 7.216, 20.91], [8.974, 4.771, 15.205], [4.31, 7.678, 15.819], [2.312, 7.968, 13.301], [5.692, 2.421, 18.938], [5.595, 7.269, 18.946], [8.43, 5.842, 17.172], [1.518, 8.33, 16.217], [3.867, 2.72, 17.145]]}, "structure_after_r2SCAN": {"cell_angstrom": [10.5, 10.5, 30.0], "elements": "O Si O O O O O O O O O O O Si Si Si O O Si Si O O O O Si Si O Si Si O Si O Si O O O O Si O Si Si O O O Si O O O O O Si O O O O O O O Si O Si O Si O O Si Si Si Si O O O O Hf O O O Hf O O O Hf O O Hf O O Hf Hf O O Hf O O O O Hf O O O O Hf Hf O Hf O Hf Hf O Hf O O O Hf O O Hf O O Hf O O O Hf Hf O Hf O O O O Hf Hf O O Hf O O O O O Hf O O O O Ti O Ti O Mo Ti O O O O Ti O O Mo Ti O O O O O O Ti O O", "tags": "10011000111011110011001000001110011011000111110101101001111000011100110012112122211122112221111112212122222121121222112122112111221221122111222111111111111111111111111111", "positions_angstrom": [[7.491, 9.063, 12.254], [8.002, 7.991, 6.366], [7.133, 3.147, 7.737], [8.098, 6.431, 9.754], [1.386, 9.122, 11.111], [8.863, 3.274, 5.829], [6.727, 7.056, 5.979], [1.797, 2.548, 8.816], [10.0, 7.796, 12.358], [1.481, 6.528, 11.141], [7.648, 6.712, 13.468], [3.029, 1.208, 6.902], [9.822, 10.404, 12.106], [6.002, 9.757, 12.359], [9.623, 3.118, 12.239], [0.739, 7.044, 16.023], [7.755, 9.486, 5.704], [6.931, 1.698, 5.48], [5.034, 4.87, 11.804], [0.759, 10.57, 11.318], [6.109, 5.636, 8.112], [7.339, 0.576, 7.84], [10.355, 2.938, 10.803], [2.779, 5.827, 8.718], [5.842, 5.8, 6.525], [6.678, 1.872, 8.607], [9.803, 2.257, 8.285], [6.895, 0.259, 6.282], [4.65, 8.797, 9.726], [0.1, 6.822, 14.517], [1.186, 7.832, 12.061], [10.271, 7.116, 8.497], [10.006, 3.238, 6.966], [2.283, 2.606, 14.384], [5.14, 5.753, 13.137], [5.298, 10.439, 6.284], [6.07, 5.441, 10.719], [6.641, 2.222, 11.76], [10.113, 4.796, 7.412], [2.876, 5.554, 7.118], [8.895, 7.682, 9.156], [6.958, 1.965, 10.178], [8.056, 2.795, 12.314], [5.12, 9.699, 10.99], [9.021, 9.029, 11.791], [-0.132, 2.362, 13.458], [8.03, 8.326, 7.951], [3.583, 5.087, 11.106], [1.516, 6.285, 6.533], [7.125, 7.058, 15.977], [1.274, 1.546, 13.683], [4.183, 9.732, 8.45], [6.304, 0.843, 12.535], [0.881, 2.665, 6.317], [4.234, 6.1, 6.394], [9.09, 8.863, 10.197], [1.695, 1.074, 12.168], [3.543, 7.738, 10.241], [2.848, 6.271, 10.273], [3.01, 3.944, 6.924], [10.464, 6.344, 7.073], [6.355, 4.455, 5.71], [4.367, 0.51, 7.487], [9.705, 4.751, 12.525], [0.498, 0.597, 9.837], [6.503, 6.342, 9.494], [2.219, 2.569, 7.236], [7.271, 3.165, 6.124], [0.371, 2.146, 9.476], [5.912, 7.843, 9.406], [9.401, 7.14, 6.067], [5.075, 1.674, 8.39], [3.989, 0.568, 14.032], [8.708, 10.399, 23.894], [5.185, 10.132, 18.684], [-0.047, 7.418, 20.536], [5.208, 8.935, 22.501], [8.817, 6.235, 20.204], [1.708, 1.158, 22.314], [1.709, 3.683, 22.502], [6.958, 1.192, 24.27], [3.147, 9.375, 14.542], [8.077, 10.316, 15.486], [6.821, 5.013, 20.082], [6.957, 7.816, 22.79], [3.456, 6.443, 24.262], [10.02, 6.651, 16.964], [5.107, 6.083, 20.158], [1.708, 10.4, 23.895], [3.459, 9.251, 24.322], [8.706, 1.152, 22.311], [5.21, 1.111, 20.162], [7.014, 2.276, 20.621], [8.944, 4.771, 18.586], [0.001, 2.281, 20.739], [6.967, 10.246, 20.497], [7.244, 3.421, 18.847], [3.458, 1.193, 24.266], [1.708, 8.933, 22.503], [2.035, 6.071, 16.076], [5.209, 6.409, 22.309], [1.702, 6.213, 20.153], [3.458, 2.568, 22.795], [8.708, 3.678, 22.506], [5.208, 5.152, 23.891], [6.955, 4.002, 24.321], [3.456, 7.819, 22.792], [0.06, 3.544, 19.164], [6.957, 9.25, 24.317], [1.608, 0.816, 20.219], [3.431, 10.341, 20.527], [-0.041, 4.0, 24.321], [7.337, 2.06, 16.882], [5.209, 10.401, 23.894], [8.71, 8.93, 22.503], [-0.045, 6.441, 24.271], [8.759, 0.775, 20.292], [3.416, 7.595, 20.679], [8.711, 6.402, 22.31], [3.528, 8.944, 19.108], [1.702, 6.407, 22.312], [3.459, 4.002, 24.32], [4.294, 5.154, 18.156], [5.667, 7.019, 14.554], [-0.042, 7.813, 22.796], [3.083, 10.734, 16.321], [6.789, 8.802, 19.097], [1.269, 10.668, 14.56], [-0.041, 9.249, 24.322], [6.957, 6.444, 24.262], [4.751, 5.571, 15.731], [1.708, 5.151, 23.894], [6.957, 2.565, 22.796], [3.444, 4.977, 20.44], [3.486, 2.352, 20.535], [-0.042, 2.564, 22.795], [5.208, 3.685, 22.5], [2.476, 7.27, 18.381], [5.248, 8.846, 13.525], [-0.088, 10.279, 20.315], [5.211, 1.159, 22.313], [8.708, 5.15, 23.894], [-0.044, 1.19, 24.266], [-0.014, 4.956, 20.566], [8.225, 10.116, 18.27], [1.832, 9.991, 18.48], [5.122, 3.994, 16.614], [1.672, 2.245, 18.762], [1.347, 10.359, 16.726], [5.451, 3.302, 11.99], [8.49, 0.739, 16.835], [3.535, 6.516, 16.971], [1.679, 4.71, 18.701], [-0.17, 0.979, 16.753], [8.94, 2.176, 18.787], [5.218, 2.874, 15.189], [3.7, 1.873, 15.276], [8.063, 7.244, 18.514], [6.812, 4.662, 17.232], [9.169, 5.936, 13.801], [3.23, 3.521, 18.928], [6.955, 7.545, 20.695], [8.781, 4.996, 15.183], [4.128, 7.982, 15.769], [2.169, 8.1, 13.31], [5.3, 2.714, 18.751], [5.15, 7.579, 18.695], [8.179, 6.093, 17.059], [1.276, 8.6, 16.096], [3.497, 3.049, 17.004]]}, "run_times": ["melt and quench of 2 cells with the learned potential PET-MAD, 64 runs (170 atoms): 2,052 to 5,872 s each on 4 vCPUs (AMD EPYC, Intel Xeon).", "r²SCAN relaxation, 127 runs (170 atoms): 117 to 719 s each on 16 vCPUs (AMD EPYC, Intel Xeon).", "HSE06 single point, 4 runs (170 atoms): 478 to 1,026 s each on 16 vCPUs (AMD EPYC, Intel Xeon)."]}